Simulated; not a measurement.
{"step": "Ni(CH2CHCH2)(Cp)* → Ni(Cp)* + CH2CHCH2*", "abbreviations": {"Cp": "cyclopentadienyl, C5H5"}, "face": "δ-Ni₂Si(100)", "about": "Part of a network of reactions for the thermal atomic layer deposition of Ni2Si on itself. The slab was cut from the crystal at rev-vdW-DF2's lattice (a = 5.016, b = 3.715, c = 7.040 Å), and is 6.9 Å thick, with its lowest 44% of atoms held and Ni outermost. In rev-vdW-DF2 it had the lowest surface energy, by only 1 to 3%, of 57 endings of 9 low-index faces that aren't polar, each in its smallest cell, at chemical potentials midway between those of the film's equilibria with its two neighbouring solids. In rev-vdW-DF2's tests of this slab with Cl, CO and an adatom, a finer k-mesh than the energies' moved an energy of adsorption by up to 0.007 eV (0.5%), a wider cell (where the site was the same) by 0.009 eV (0.7%), and more held layers by 0.07 eV (5.0%), where the percentages are of those energies' mean size. The film is taken to be this form of the crystal, though it may grow in another, or be amorphous.", "method": "Plane-wave PAW DFT in our DFT code. rev-vdW-DF2 made the structures and vibrations, from starts that learned potentials proposed, and r²SCAN+rVV10, optB88-vdW and RPBE are single points on those structures. optB88-vdW is close kin to rev-vdW-DF2, so their agreement shows little, and RPBE has no dispersion, so it binds large fragments too weakly. A star marks what is adsorbed. Each fragment is alone in its cell on a clean face, where a film that grows is crowded and rough. Energies are electronic, with no zero-point energy unless they say so. The slab is Ni48Si24, with its lowest 32 atoms held, in a cell of 1.05 nm² by 22.5 Å, with a dipole correction. Its k-mesh is 2×2 shifted for structures and 3×3 for energies, which are extrapolated from a Gaussian smearing of 0.2 eV. Each energy had a search for lower electronic states. rev-vdW-DF2's also tested for a magnet, and the other methods have spin only where it found one. Wavenumbers are with the slab held still, so by the reduced mass the stretch of a bond to one of its atoms is too low, by up to about half where that atom is much the lighter. Reactants and products are each at their lowest found, and apart, from runs that aren't among those timed here. For a metal complex that any cycle doses, a whole silane, H2, O2, O3 and N2O, that is only among the forms in which it lands from the gas. Free molecules and solids were relaxed in rev-vdW-DF2 too, in cells and meshes of their own, and each method has one cutoff for them and the slab. Atoms count as bonded within 1.22 times the sum of their covalent radii plus 0.1 Å, and hollows of different stacking aren't told apart.", "search": "The learned potential PET-MAD began 32 scans, and refined the lowest, which it also tried at 24 other places. Another learned potential climbed from 32 copies of the lowest tops. DFT tried 2 of the lowest paths, and a lower one may exist. Moves between sites and conformers are taken to be faster than the step. One calculator jumped between all these structures, which is the likely cause of any warning on its trajectory's energy.", "known_errors": ["Against 15 barriers of small molecules on Ru, Rh, Ir and NiAl, derived from measurements (three are those of functionals that match molecular beams, one of them RPBE), the mean absolute error was 0.41 eV (46% of the mean size) in rev-vdW-DF2, 0.50 (55%) in r²SCAN+rVV10, 0.35 (39%) in optB88-vdW and 0.16 (18%) in RPBE. On average rev-vdW-DF2 put the 7 from the gas 0.56 eV (77%) too low, the 5 splittings on the surface 0.29 eV (31%) too low and the 3 recombinations 0.28 eV (22%) too high. In rev-vdW-DF2, 29 differences between them of over 0.2 eV (0.87 on average) were 58% off, and 86% had the right sign. So rev-vdW-DF2 missed our pass mark (0.2 eV and 25%, with differences under 50% off and 85% right in sign). RPBE met it. Trends between faces are barely tested. No measured case had a halogen, a precursor or a large ligand, or was on Mo or a silicide.", "In all 26 whole reactions that were checked against tabulated enthalpies (of metal halides, carbonyls and RuO₄), all four methods put the way from the gaseous precursor to the film too far uphill, by a mean 1.6 to 1.9 eV a molecule (47% to 57% of the mean size). Their spread doesn't show this error, and how it's shared among the steps is unknown.", "A random 162 steps were searched again on PET-MAD alone, about three times as hard and from another seed. In rev-vdW-DF2 its top was over 0.1 eV lower (about 14% of a typical barrier) in 24, and that much higher in 11. Only 10 of the lower ones were converged saddles that lead to the products, and those were at most 0.5 eV lower.", "As a test of the program alone, VASP made r²SCAN+rVV10 single points on the same structures for 1099 steps of smaller fragments without spin. Its barriers differed from our DFT code's by a mean 0.004 eV (0.6% of their mean size), and by at most 0.03."], "outcome": "The top is a saddle that was converged on DFT's forces, with a negative curvature along its mode. DFT relaxations from its two sides gave the structures before and after it. Those could stop at 0.05 eV/Å, so either may be a shelf and no true minimum. The saddle's mode hardly changes the reacting Ni–C distance, so it's mainly another motion, such as a turn, a slide or an approach to the slab.", "top_above_the_reactants_eV": {"rev-vdW-DF2": 0.18, "r²SCAN+rVV10": 0.22, "optB88-vdW": 0.14, "RPBE": 0.14, "range": "0.08 eV, 47% of their mean size (0.08 eV without RPBE)"}, "top_above_the_free_molecule_eV": {"rev-vdW-DF2": -3.07, "r²SCAN+rVV10": -3.35, "optB88-vdW": -2.96, "RPBE": -1.15, "range": "2.20 eV, 84% of their mean size (0.39 eV without RPBE)", "signs": "agree"}, "reaction_energy_eV": {"rev-vdW-DF2": -0.4, "r²SCAN+rVV10": -0.34, "optB88-vdW": -0.49, "RPBE": -0.64, "range": "0.30 eV, 64% of their mean size (0.15 eV without RPBE)", "signs": "agree"}, "rates": {"about": "By transition-state theory, at kT/h over the highest in free energy of the top and the two sides, with no tunnelling, diffusion or count of equivalent paths. Where two fragments meet, a constant is per site, and is to be multiplied by both coverages. The adsorbate's atoms vibrate harmonically on a rigid slab, with imaginary modes and those under 50 cm⁻¹ raised to that, which understates the entropy of what is loosely bound.", "°C": [200, 300, 400], "forward": {"rev-vdW-DF2_zero_point_change_to_the_top_eV": 0.0, "rev-vdW-DF2_prefactor_over_the_top_at_300_°C_per_s": "7.8e+12", "log10_rate_constant_per_s": {"rev-vdW-DF2": [11.0, 11.3, 11.6], "r²SCAN+rVV10": [10.6, 11.0, 11.3], "optB88-vdW": [11.4, 11.7, 11.9], "RPBE": [11.4, 11.7, 11.9], "range": [0.8, 0.7, 0.6], "range_without_RPBE": [0.8, 0.7, 0.6]}}, "backward": {"rev-vdW-DF2_zero_point_change_to_the_top_eV": 0.0, "rev-vdW-DF2_prefactor_over_the_top_at_300_°C_per_s": "1.3e+12", "log10_rate_constant_per_s": {"rev-vdW-DF2": [5.9, 7.0, 7.8], "r²SCAN+rVV10": [6.3, 7.3, 8.0], "optB88-vdW": [5.4, 6.6, 7.4], "RPBE": [3.8, 5.3, 6.3], "range": [2.5, 2.0, 1.7], "range_without_RPBE": [0.9, 0.7, 0.6]}}, "from_the_gas": {"about": "Of an ideal gas that is trapped at every collision, and then either leaves or takes this step, on 15 sites a nm².", "collisions_per_site_and_s_at_10_Pa": [6300.0, 5700.0, 5300.0], "log10_chance_per_collision": {"rev-vdW-DF2": [0.0, 0.0, 0.0], "r²SCAN+rVV10": [0.0, 0.0, 0.0], "optB88-vdW": [0.0, 0.0, 0.0], "RPBE": [0.0, 0.0, 0.0], "range": [0.0, 0.0, 0.0], "range_without_RPBE": [0.0, 0.0, 0.0]}}}, "in_rev-vdW-DF2": {"apart": {"Ni(CH2CHCH2)(Cp)*": "Ni to 3 Ni and 2 Si; C to 2 Ni; C to 1 Ni (×5)", "Ni(Cp)*": "Ni to 4 Ni and 2 Si; C to 1 Ni (×3)", "CH2CHCH2*": "C to 1 Ni (×3)"}, "along_the_path": {"before": {"eV_against_the_top_on_the_structures_mesh": -0.18, "parting_Ni1–C7_Å": 2.04, "bonded": "Ni to 3 Ni and 2 Si; C to 2 Ni; C to 1 Ni (×5)"}, "top": {"eV_against_the_top_on_the_structures_mesh": 0.0, "parting_Ni1–C7_Å": 2.07, "bonded": "Ni to 3 Ni and 2 Si; C to 2 Ni; C to 1 Ni (×5)"}, "after": {"eV_against_the_top_on_the_structures_mesh": -0.53, "parting_Ni1–C7_Å": 3.23, "bonded": "Ni to 3 Ni and 2 Si; C to 1 Ni (×7)"}}, "at_the_top": {"bonds_to_the_slab_Å": {"Ni1–Si(s)": [2.3, 2.36], "Ni1–Ni(s)": [2.65, 2.66, 2.72], "C2–Ni(s)": [2.06, 2.27], "C5–Ni(s)": [2.05], "C10–Ni(s)": [2.14], "C12–Ni(s)": [2.02], "C16–Ni(s)": [2.22], "C18–Ni(s)": [2.13]}, "own_bonds_Å": {"C2–C5": 1.43, "Ni1–C7": 2.07, "C5–C7": 1.44, "C10–C12": 1.42, "Ni1–C14": 2.07, "C12–C14": 1.47, "C14–C16": 1.47, "C10–C18": 1.49, "C16–C18": 1.42}, "bader_charge_e": -0.52, "bader_charges_e": {"Ni1": 0.16, "C2": -0.2, "C5": -0.1, "C7": -0.14, "C10": -0.12, "C12": -0.12, "C14": -0.11, "C16": -0.12, "C18": -0.12}, "work_function_eV": {"clean": 4.95, "with_it": 4.11}, "d_band_centre_of_the_bonded_atoms_when_clean_eV": -1.53, "largest_move_of_a_slab_atom_Å": 0.58, "wavenumbers_cm-1": "60i 67 93 99 134 151 156 190 207 240 311 328 347 357 405 455 567 598 668 703 705 712 744 756 764 830 846 853 900 919 933 953 966 985 1019 1043 1090 1190 1197 1233 1266 1289 1346 1354 1381 1402 1435 2884 2969 3004 3039 3054 3057 3070 3079 3082 3100", "structure_Å": "Ni1 0.00 0.00 0.70; C2 -0.68 -3.76 1.72; H3 -1.71 -3.69 2.10; H4 -0.16 -4.70 1.94; C5 0.12 -2.59 1.93; H6 1.19 -2.75 2.14; C7 -0.40 -1.29 2.26; H8 0.14 -0.84 3.10; H9 -1.49 -1.24 2.38; C10 1.82 3.25 1.71; H11 2.15 4.28 1.86; C12 0.51 2.77 1.96; H13 -0.32 3.37 2.35; C14 0.57 1.32 2.18; H15 -0.03 0.97 3.02; C16 2.00 0.95 2.12; H17 2.40 0.05 2.57; C18 2.76 2.11 1.80; H19 3.81 2.25 2.08; Ni(s) -0.61 -0.73 -1.79; Ni(s) 1.03 1.20 -1.43; Si(s) -1.10 1.61 -0.62; Si(s) 1.59 -0.95 -0.67; Ni(s) 0.00 -2.60 -0.11; Ni(s) -1.69 -4.43 0.05; Ni(s) 0.54 3.26 -0.01; Ni(s) 2.97 0.82 0.13"}}, "doubts": ["Some of these results are doubtful; see the notes after them."], "notes_on_the_results": {"doubts": ["Ni(CH2CHCH2)(Cp)* has a ring that lies on the slab, and holds its Ni by only one carbon, so it's well on the way to splitting."]}, "run_times": ["a search for a fragment's poses with the learned potential PET-MAD (91 atoms): 1,487 s on 16 vCPUs (AMD EPYC).", "a search for a step's saddles with the learned potential PET-MAD (91 atoms): 1,648 s on 16 vCPUs (AMD EPYC).", "rev-vdW-DF2 search for a saddle and its ends in our DFT code, with the learned potential PET-MAD choosing the steps, 2 runs (91 atoms): 483 to 2,656 s each on 16 vCPUs (Intel Xeon).", "rev-vdW-DF2 relaxation of a slab in our DFT code (72 atoms): 23 s on 16 vCPUs (AMD EPYC).", "rev-vdW-DF2 single point on a slab in our DFT code, with a search for lower electronic states, 3 runs (72 to 91 atoms): 21 to 1,157 s each on 16 vCPUs (AMD EPYC, Intel Xeon).", "r²SCAN+rVV10 single point on a slab in our DFT code, with a search for lower electronic states, 2 runs (72 to 91 atoms): 89 to 145 s each on 16 vCPUs (AMD EPYC).", "optB88-vdW single point on a slab in our DFT code, with a search for lower electronic states, 2 runs (72 to 91 atoms): 32 to 176 s each on 16 vCPUs (AMD EPYC, Intel Xeon).", "RPBE single point on a slab in our DFT code, with a search for lower electronic states, 2 runs (72 to 91 atoms): 26 to 28 s each on 16 vCPUs (AMD EPYC).", "searches for saddles and their ends with a learned potential, and not DFT (91 atoms): 43 s on one shared H100.", "rev-vdW-DF2 force constants of an adsorbate by finite differences in our DFT code, 4 runs (91 atoms): 691 to 1,066 s each on 16 vCPUs (AMD EPYC, Intel Xeon)."]}